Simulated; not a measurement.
{"material": "LaIr₅ on Si(001)", "family": "metallic compounds on silicon and germanium", "design": {"semiconductor": "Si", "face": "(001)", "contact": "LaIr5"}, "name": "LaIr₅ on Si(001)", "semiconductor": "Si", "semiconductor_face": "(001)", "contact": "LaIr5", "contact_structure": "relaxed from COD 1523280", "contact_space_group": "P6/mmm", "spin": "none, so any magnetic order is left out", "terminating_element": null, "segregated_element": null, "method": "Periodic cells of alternating semiconductor and contact, each with two interfaces and its own orientation of the contact, which takes the strain. The learned potential PET-MAD chose each cell's endings and arrangement. Our DFT code then relaxed all but the semiconductor's middle in r²SCAN (PAW, 480 eV). A barrier joins r²SCAN's Fermi level to the bulk's HSE06 band edges through the electrostatic potential in that middle, with spin–orbit coupling in the valence edge. It and the interface energy are means of the cell's two interfaces. The interface energy is against the bulk semiconductor and the strained contact, whose strain energy is the learned potential's, at the chemical potentials given, which are in the middle of any range that is left free, and against the pure element for any added atoms. That with no reservoir has each cell at the potentials that favour it least, of those that the two crystals allow. A relaxation has settled once its forces are under 0.12 eV/Å and the next step promises under 0.03 eV, or once they are under 0.35 eV/Å and two steps have gained under 0.03 eV.", "check_against_measurements": {"summary": "This method failed its comparison with measurements on such contacts. Against published barriers of 12 compound contacts on Si and Ge, half of them sputtered nitrides and most with one reading, it was 0.30 eV off (root mean square). The difference between two contacts was 0.36 eV off, which is worse than the 0.26 eV of predicting none, and had the right sign in only 7 of 18 pairs that differ by 0.2 eV or more. Three of the nitrides, including the worst miss, had an amorphous layer at the interface, which the calculation lacks, but it fails without them too. SiGe and interface energies are unchecked. So these values are this method's, and aren't known to be a real contact's.", "properties": {}}, "notes": ["every interface is clean and at 0 K; the search lets the outer 3 to 4 Å of each crystal mix, which for a reactive metal can take up most or all of the contact, as that may be only 11 Å thick", "the search is short and can miss the lowest arrangement, and the barriers have no image lowering or band bending", "the k-mesh is shifted to leave out the zone's centre, so states at a band's very edge aren't sampled; a negative barrier means that the Fermi level lies in the band, and its size is rough", "VASP supplied the band edges' small steps from the k-mesh to the true extrema, and the spin–orbit shift"], "caution": "Some of these results are doubtful; see the notes after them.", "electron_barrier_eV": 0.5, "hole_barrier_eV": 0.62, "hse06_band_gap_eV": 1.12, "interface_energy_J_per_m2": -1.35, "interface_energy_with_no_reservoir_J_per_m2": -1.13, "values_are": "means over the cells", "cells_without_a_result": 0, "barrier_standard_error_eV": 0.08, "barrier_standard_error_is": "from the 0.14 eV by which such a contact's cells usually scatter", "chemical_potentials_against_the_elements_eV": {"Si": 0.0, "La": -0.94, "Ir": -0.19}, "cells": [{"contact_face": "(10-10)", "contact_strains_percent": [2.6, -6.1], "area_angstrom2": 88.8, "formula": "Ir68La14Si97", "electron_barrier_eV": 0.56, "hole_barrier_eV": 0.56, "interface_energy_J_per_m2": -1.65, "rough_electron_barriers_at_the_semiconductors_upper_and_lower_faces_from_the_field_in_its_middle_eV": [0.65, 0.47], "depth_of_the_deepest_atom_whose_bonding_differs_from_the_bulks_angstrom": 5.5, "k_mesh": [4, 4, 1], "largest_force_eV_per_angstrom": 0.116, "relaxation_settled": true, "thickest_mixed_layer_angstrom": 3.8, "contact_atoms": 82, "contact_atoms_over_3.6_angstrom_from_the_semiconductors": 42, "structure_from_the_learned_potential": {"lattice_angstrom": [[3.846, 7.693, 0.0], [-7.693, 7.693, 0.0], [-1.985, 5.156, 37.119]], "species": ["La", "La", "La", "Ir", "Ir", "La", "Ir", "Ir", "Si", "Ir", "Ir", "Si", "Si", "Si", "Ir", "Si", "Ir", "Ir", "Si", "Ir", "Si", "Ir", "Si", "Ir", "Si", "Si", "Si", "Si", "Si", "Ir", "La", "Si", "Si", "Si", "Si", "Si", "Si", "Si", "Si", "Si", "Si", "Si", "Si", "Si", "Si", "Si", "Si", "Si", "Si", "Si", "Si", "Si", "Si", "Si", "Si", "Si", "Si", "Si", "Si", "Si", "Si", "Si", "Si", "Si", "Si", "Si", "Si", "Si", "Si", "Si", "Si", "Si", "Si", "Si", "Si", "Si", "Si", "Si", "Si", "Si", "Si", "Si", "Si", "Si", "Si", "Si", "Si", "Si", "Si", "Si", "Si", "Si", "Si", "Si", "Si", "Si", "Si", "Si", "Si", "Si", "Si", "Si", "Si", "Ir", "Ir", "Si", "La", "Si", "Si", "Ir", "Ir", "Si", "Si", "Si", "Si", "Si", "Ir", "Ir", "Si", "Ir", "Si", "Ir", "Ir", "Ir", "Ir", "Ir", "Si", "Si", "Ir", "Ir", "Ir", "Ir", "Ir", "La", "Ir", "Ir", "La", "La", "La", "Ir", "Ir", "Ir", "Ir", "Ir", "Ir", "Ir", "Ir", "Ir", "Ir", "Ir", "Ir", "Ir", "Ir", "Ir", "Ir", "La", "La", "La", "La", "Ir", "Ir", "Ir", "Ir", "Ir", "Ir", "Ir", "Ir", "Ir", "Ir", "Ir", "Ir", "Ir", "Ir", "Ir", "Ir", "Ir", "Ir", "Ir", "Ir"], "cartesian_positions_angstrom": [[-3.05, 13.419, -13.508], [-2.043, 3.775, -13.598], [-4.885, 9.475, -13.432], [3.185, 8.623, -13.431], [-1.514, 10.57, -13.426], [-0.212, 7.428, -13.168], [1.296, 4.738, -13.304], [-3.656, 6.63, -13.327], [-0.341, 10.046, -11.559], [0.331, 2.822, -11.584], [2.466, 6.543, -11.467], [-2.667, 10.942, -11.411], [-4.944, 7.198, -11.348], [-2.496, 6.317, -11.335], [-4.886, 11.598, -11.307], [0.357, 0.456, -11.32], [-0.712, 12.515, -11.061], [1.783, 9.204, -11.091], [-2.291, 3.841, -10.477], [-0.269, 5.254, -10.564], [-3.434, 13.163, -10.32], [-5.555, 9.059, -9.886], [1.043, 7.197, -9.732], [-1.487, 7.721, -9.682], [-3.211, 9.432, -9.595], [1.438, 3.725, -9.499], [0.114, 9.443, -9.25], [-1.589, 13.263, -8.86], [-1.782, 5.65, -8.714], [0.115, 11.657, -8.461], [-0.704, 1.923, -8.425], [-5.612, 7.755, -7.854], [-2.116, 10.738, -7.743], [1.833, 6.938, -7.409], [-1.894, 8.272, -7.399], [1.992, 4.52, -7.361], [-1.881, 4.464, -6.823], [3.938, 7.613, -6.266], [0.18, 3.846, -6.038], [0.006, 7.687, -6.105], [-0.108, 11.546, -6.056], [-3.873, 7.725, -6.19], [-3.766, 11.532, -6.174], [0.0, 1.923, -4.76], [0.0, 5.77, -4.76], [0.0, 9.616, -4.76], [-3.846, 5.77, -4.76], [-3.846, 9.616, -4.76], [-3.846, 13.462, -4.76], [-1.923, 13.462, -3.4], [-5.77, 9.616, -3.4], [1.923, 5.77, -3.4], [1.923, 9.616, -3.4], [-1.923, 5.77, -3.4], [-1.923, 9.616, -3.4], [-5.77, 7.693, -2.04], [-5.77, 11.539, -2.04], [1.923, 7.693, -2.04], [-1.923, 3.846, -2.04], [-1.923, 7.693, -2.04], [-1.923, 11.539, -2.04], [0.0, 11.539, -0.68], [-3.846, 7.693, -0.68], [-3.846, 11.539, -0.68], [3.846, 7.693, -0.68], [0.0, 3.846, -0.68], [0.0, 7.693, -0.68], [-3.846, 5.77, 0.68], [-3.846, 9.616, 0.68], [-3.846, 13.462, 0.68], [0.0, 1.923, 0.68], [0.0, 5.77, 0.68], [0.0, 9.616, 0.68], [1.923, 9.616, 2.04], [-1.923, 5.77, 2.04], [-1.923, 9.616, 2.04], [-1.923, 13.462, 2.04], [-5.77, 9.616, 2.04], [1.923, 5.77, 2.04], [-1.923, 3.846, 3.4], [-1.923, 7.693, 3.4], [-1.923, 11.539, 3.4], [-5.77, 7.693, 3.4], [-5.77, 11.539, 3.4], [1.923, 7.693, 3.4], [3.846, 7.693, 4.76], [0.0, 3.846, 4.76], [0.0, 7.693, 4.76], [0.0, 11.539, 4.76], [-3.846, 7.693, 4.76], [-3.846, 11.539, 4.76], [-0.044, 1.952, 6.125], [0.058, 5.772, 6.084], [-0.173, 9.576, 6.205], [-3.801, 5.751, 6.133], [-3.916, 9.65, 6.102], [-3.761, 13.411, 6.172], [-5.813, 10.54, 7.244], [1.945, 5.294, 7.417], [-2.022, 1.987, 7.424], [-1.812, 6.129, 7.462], [-1.796, 12.839, 7.529], [-2.114, 10.417, 7.586], [-1.446, 8.265, 8.544], [-4.135, 9.56, 8.607], [-1.953, 4.02, 8.586], [-7.18, 7.987, 8.852], [1.026, 8.117, 9.151], [-3.609, 7.351, 9.215], [-5.153, 5.678, 9.755], [2.047, 5.893, 9.719], [-0.124, 4.92, 9.897], [-5.05, 11.254, 9.928], [-3.783, 3.838, 10.163], [-3.401, 13.03, 10.72], [-1.578, 7.595, 10.728], [-1.447, 3.123, 10.782], [0.054, 9.333, 11.051], [-4.459, 8.934, 11.013], [2.584, 8.276, 11.262], [0.824, 6.708, 11.646], [-3.588, 6.8, 11.678], [-6.259, 7.4, 11.698], [1.087, 3.979, 11.754], [-1.212, 5.618, 11.918], [-3.977, 11.079, 12.073], [-1.778, 10.328, 12.256], [0.569, 1.797, 12.161], [2.928, 5.955, 12.581], [-3.569, 4.09, 12.499], [-1.567, 8.045, 13.108], [-7.567, 8.057, 14.049], [-2.789, 5.996, 14.199], [-2.014, 12.899, 14.056], [-5.486, 11.766, 14.277], [-0.624, 10.084, 14.373], [-4.394, 8.877, 14.148], [-1.306, 3.182, 14.059], [0.735, 7.064, 14.606], [-3.353, 4.089, 16.029], [-1.977, 8.157, 15.718], [-6.823, 10.046, 15.784], [-4.324, 13.624, 15.682], [2.81, 8.294, 16.594], [1.086, 4.789, 16.618], [-3.96, 6.457, 16.55], [-1.835, 10.564, 16.631], [0.367, 9.292, 16.767], [-1.364, 5.792, 16.58], [-6.185, 7.67, 16.359], [-4.404, 11.13, 16.57], [-1.244, 3.187, 17.16], [0.757, 7.0, 17.823], [-3.952, 8.854, 17.524], [-2.419, 12.915, 17.222], [-6.541, 9.889, 18.805], [-4.537, 13.674, 19.087], [-1.735, 7.964, 18.994], [-3.62, 4.118, 19.056], [1.832, 9.1, 18.994], [-0.406, 4.938, 18.938], [-5.206, 6.886, 18.912], [-2.952, 11.029, 19.024], [-0.94, 3.063, 20.666], [0.548, 7.164, 20.447], [-4.164, 9.012, 20.19], [-2.014, 12.749, 20.764], [-6.273, 7.536, 21.238], [-4.387, 11.257, 21.427], [-1.585, 5.406, 21.33], [0.575, 9.576, 21.507], [2.774, 8.252, 21.332], [1.032, 4.806, 21.302], [-3.767, 6.742, 21.275], [-2.025, 10.208, 21.429], [-6.593, 9.96, 22.014], [-4.388, 13.667, 22.312], [-1.411, 7.847, 22.152], [-3.861, 4.267, 22.182]]}, "structure_relaxed_in_r2scan": {"lattice_angstrom": [[3.846, 7.693, 0.0], [-7.693, 7.693, 0.0], [-2.032, 5.155, 37.116]], "species": ["La", "La", "La", "Ir", "Ir", "La", "Ir", "Ir", "Si", "Ir", "Ir", "Si", "Si", "Si", "Ir", "Si", "Ir", "Ir", "Si", "Ir", "Si", "Ir", "Si", "Ir", "Si", "Si", "Si", "Si", "Si", "Ir", "La", "Si", "Si", "Si", "Si", "Si", "Si", "Si", "Si", "Si", "Si", "Si", "Si", "Si", "Si", "Si", "Si", "Si", "Si", "Si", "Si", "Si", "Si", "Si", "Si", "Si", "Si", "Si", "Si", "Si", "Si", "Si", "Si", "Si", "Si", "Si", "Si", "Si", "Si", "Si", "Si", "Si", "Si", "Si", "Si", "Si", "Si", "Si", "Si", "Si", "Si", "Si", "Si", "Si", "Si", "Si", "Si", "Si", "Si", "Si", "Si", "Si", "Si", "Si", "Si", "Si", "Si", "Si", "Si", "Si", "Si", "Si", "Si", "Ir", "Ir", "Si", "La", "Si", "Si", "Ir", "Ir", "Si", "Si", "Si", "Si", "Si", "Ir", "Ir", "Si", "Ir", "Si", "Ir", "Ir", "Ir", "Ir", "Ir", "Si", "Si", "Ir", "Ir", "Ir", "Ir", "Ir", "La", "Ir", "Ir", "La", "La", "La", "Ir", "Ir", "Ir", "Ir", "Ir", "Ir", "Ir", "Ir", "Ir", "Ir", "Ir", "Ir", "Ir", "Ir", "Ir", "Ir", "La", "La", "La", "La", "Ir", "Ir", "Ir", "Ir", "Ir", "Ir", "Ir", "Ir", "Ir", "Ir", "Ir", "Ir", "Ir", "Ir", "Ir", "Ir", "Ir", "Ir", "Ir", "Ir"], "cartesian_positions_angstrom": [[-3.018, 13.463, -13.368], [-2.179, 3.758, -13.552], [-4.716, 9.464, -13.494], [3.114, 8.474, -13.413], [-1.481, 10.589, -13.407], [-0.112, 7.406, -13.131], [1.57, 4.869, -13.311], [-3.617, 6.59, -13.326], [-0.349, 10.0, -11.5], [0.411, 2.78, -11.85], [2.494, 6.545, -11.266], [-2.602, 11.065, -11.369], [-4.936, 7.196, -11.289], [-2.468, 6.312, -11.324], [-4.836, 11.565, -11.309], [0.393, 0.446, -11.289], [-0.632, 12.483, -11.106], [1.865, 9.253, -11.058], [-2.272, 3.845, -10.459], [-0.251, 5.207, -10.481], [-4.016, 13.004, -9.648], [-5.565, 9.117, -9.857], [1.001, 7.185, -9.624], [-1.487, 7.746, -9.685], [-3.224, 9.442, -9.604], [1.394, 3.724, -9.537], [0.15, 9.447, -9.235], [-1.646, 13.253, -9.025], [-1.866, 5.675, -8.737], [0.086, 11.678, -8.446], [-0.676, 1.901, -8.394], [-5.627, 7.718, -7.903], [-2.132, 10.72, -7.735], [1.811, 6.966, -7.336], [-1.913, 8.302, -7.384], [2.107, 4.585, -7.428], [-1.87, 4.521, -6.829], [3.948, 7.614, -6.248], [0.224, 3.859, -6.085], [-0.038, 7.689, -6.081], [-0.08, 11.552, -6.053], [-3.895, 7.718, -6.211], [-3.738, 11.527, -6.15], [0.0, 1.923, -4.76], [0.0, 5.77, -4.76], [0.0, 9.616, -4.76], [-3.846, 5.77, -4.76], [-3.846, 9.616, -4.76], [-3.846, 13.462, -4.76], [-1.923, 13.462, -3.4], [-5.77, 9.616, -3.4], [1.923, 5.77, -3.4], [1.923, 9.616, -3.4], [-1.923, 5.77, -3.4], [-1.923, 9.616, -3.4], [-5.77, 7.693, -2.04], [-5.77, 11.539, -2.04], [1.923, 7.693, -2.04], [-1.923, 3.846, -2.04], [-1.923, 7.693, -2.04], [-1.923, 11.539, -2.04], [0.0, 11.539, -0.68], [-3.846, 7.693, -0.68], [-3.846, 11.539, -0.68], [3.846, 7.693, -0.68], [0.0, 3.846, -0.68], [0.0, 7.693, -0.68], [-3.846, 5.77, 0.68], [-3.846, 9.616, 0.68], [-3.846, 13.462, 0.68], [0.0, 1.923, 0.68], [0.0, 5.77, 0.68], [0.0, 9.616, 0.68], [1.923, 9.616, 2.04], [-1.923, 5.77, 2.04], [-1.923, 9.616, 2.04], [-1.923, 13.462, 2.04], [-5.77, 9.616, 2.04], [1.923, 5.77, 2.04], [-1.923, 3.846, 3.4], [-1.923, 7.693, 3.4], [-1.923, 11.539, 3.4], [-5.77, 7.693, 3.4], [-5.77, 11.539, 3.4], [1.923, 7.693, 3.4], [3.846, 7.693, 4.76], [0.0, 3.846, 4.76], [0.0, 7.693, 4.76], [0.0, 11.539, 4.76], [-3.846, 7.693, 4.76], [-3.846, 11.539, 4.76], [-0.067, 1.954, 6.116], [0.042, 5.772, 6.077], [-0.182, 9.574, 6.184], [-3.839, 5.747, 6.139], [-3.982, 9.641, 6.097], [-3.765, 13.408, 6.179], [-5.841, 10.545, 7.229], [1.92, 5.287, 7.409], [-2.045, 1.968, 7.425], [-1.833, 6.116, 7.424], [-1.811, 12.812, 7.563], [-2.16, 10.409, 7.552], [-1.497, 8.247, 8.471], [-4.171, 9.571, 8.611], [-1.91, 4.03, 8.579], [-7.204, 7.928, 8.773], [1.003, 8.095, 9.117], [-3.634, 7.372, 9.245], [-5.168, 5.714, 9.785], [2.038, 5.894, 9.706], [-0.081, 4.862, 9.902], [-4.991, 11.272, 9.96], [-3.8, 3.87, 10.128], [-3.423, 13.087, 10.76], [-1.557, 7.652, 10.686], [-1.489, 3.163, 10.807], [0.051, 9.362, 11.015], [-4.479, 8.959, 11.036], [2.587, 8.301, 11.144], [0.838, 6.789, 11.647], [-3.538, 6.838, 11.676], [-6.246, 7.438, 11.688], [1.131, 3.99, 11.792], [-1.182, 5.653, 11.849], [-3.948, 11.099, 12.1], [-1.752, 10.343, 12.272], [0.537, 1.809, 12.102], [2.911, 6.003, 12.623], [-3.48, 4.113, 12.479], [-1.475, 8.074, 13.092], [-7.484, 8.144, 14.097], [-2.748, 6.022, 14.206], [-1.969, 12.982, 14.002], [-5.491, 11.781, 14.312], [-0.583, 10.167, 14.378], [-4.363, 8.891, 14.164], [-1.208, 3.263, 14.073], [0.772, 7.087, 14.64], [-3.314, 4.149, 16.044], [-1.936, 8.176, 15.722], [-6.78, 10.063, 15.854], [-4.286, 13.667, 15.612], [2.831, 8.34, 16.596], [1.092, 4.793, 16.658], [-3.922, 6.562, 16.493], [-1.802, 10.578, 16.656], [0.408, 9.348, 16.737], [-1.349, 5.839, 16.635], [-6.172, 7.689, 16.436], [-4.391, 11.212, 16.616], [-1.181, 3.244, 17.148], [0.809, 7.047, 17.797], [-3.887, 8.931, 17.572], [-2.376, 12.931, 17.208], [-6.563, 9.926, 18.918], [-4.428, 13.747, 19.067], [-1.606, 8.109, 19.055], [-3.568, 4.225, 18.984], [1.851, 9.16, 19.012], [-0.386, 5.003, 18.994], [-5.137, 6.919, 18.917], [-2.902, 11.079, 19.065], [-1.118, 3.214, 20.81], [0.699, 7.104, 20.338], [-4.088, 9.015, 20.168], [-1.991, 12.814, 20.839], [-6.17, 7.62, 21.312], [-4.384, 11.195, 21.468], [-1.373, 5.719, 21.352], [0.538, 9.418, 21.49], [2.838, 8.336, 21.387], [1.138, 4.805, 21.314], [-3.7, 6.731, 21.269], [-1.982, 10.248, 21.459], [-6.717, 10.026, 22.004], [-4.218, 13.652, 22.201], [-1.612, 7.986, 22.592], [-3.778, 4.215, 22.008]]}}, {"contact_face": "(0001)", "contact_strains_percent": [1.6, -2.2], "area_angstrom2": 74.0, "formula": "Ir49La13Si90", "electron_barrier_eV": 0.35, "hole_barrier_eV": 0.77, "interface_energy_J_per_m2": -1.27, "depth_of_the_deepest_atom_whose_bonding_differs_from_the_bulks_angstrom": 4.0, "k_mesh": [6, 2, 1], "largest_force_eV_per_angstrom": 0.085, "relaxation_settled": true, "thickest_mixed_layer_angstrom": 4.1, "contact_atoms": 62, "contact_atoms_over_3.6_angstrom_from_the_semiconductors": 24, "structure_from_the_learned_potential": {"lattice_angstrom": [[3.846, 3.846, 0.0], [-11.539, 7.693, 0.0], [3.242, 0.218, 38.064]], "species": ["La", "La", "La", "Ir", "La", "Ir", "Ir", "Ir", "Ir", "Ir", "Si", "Si", "Si", "Si", "Si", "Ir", "Ir", "Ir", "Ir", "Ir", "Si", "Ir", "Ir", "Si", "Si", "Si", "Si", "La", "Si", "Si", "Si", "Si", "Si", "Si", "Si", "Si", "Si", "Si", "Si", "Si", "Si", "Si", "Si", "Si", "Si", "Si", "Si", "Si", "Si", "Si", "Si", "Si", "Si", "Si", "Si", "Si", "Si", "Si", "Si", "Si", "Si", "Si", "Si", "Si", "Si", "Si", "Si", "Si", "Si", "Si", "Si", "Si", "Si", "Si", "Si", "Si", "Si", "Si", "Si", "Si", "Si", "Si", "Si", "Si", "Si", "Si", "Si", "Si", "Si", "Si", "Si", "Si", "Si", "Si", "Si", "Si", "Si", "Si", "Si", "Si", "Si", "La", "Ir", "Si", "La", "Ir", "Ir", "Ir", "Si", "Ir", "Si", "Ir", "Si", "Si", "Ir", "Si", "Ir", "Ir", "Ir", "Ir", "Ir", "Si", "La", "La", "La", "Ir", "Ir", "Ir", "Ir", "Ir", "Ir", "Ir", "Ir", "Ir", "Ir", "Ir", "Ir", "La", "La", "La", "Ir", "Ir", "Ir", "Ir", "Ir", "Ir", "Ir", "Ir", "Ir", "Ir", "Ir", "Ir"], "cartesian_positions_angstrom": [[-5.188, 8.835, -17.739], [-4.15, 3.777, -15.234], [0.532, 2.267, -14.908], [-1.228, 4.908, -14.861], [-5.816, 8.56, -14.427], [-8.095, 10.543, -14.573], [-3.166, 6.758, -14.496], [1.326, 5.437, -14.21], [-6.736, 5.617, -14.325], [-8.719, 7.841, -14.336], [-1.713, 3.553, -13.042], [-4.744, 5.797, -13.041], [-8.508, 9.267, -12.51], [2.558, 4.087, -12.785], [-8.061, 6.565, -12.452], [-1.73, 5.923, -12.424], [-10.479, 7.022, -12.276], [0.35, 3.857, -11.893], [-3.706, 7.954, -11.956], [-3.718, 3.973, -11.932], [0.892, 1.67, -11.17], [-1.648, 1.993, -11.209], [-6.065, 6.625, -11.263], [-5.889, 8.941, -11.112], [-0.126, 5.812, -10.589], [-3.459, 5.917, -10.582], [-7.413, 5.256, -9.907], [-8.136, 10.759, -9.787], [-1.761, 5.807, -8.883], [-5.372, 5.878, -8.926], [-1.443, 2.011, -8.855], [0.97, 1.888, -8.7], [-5.544, 9.504, -8.757], [-5.7, 3.908, -7.58], [-9.652, 7.695, -7.538], [-1.909, 3.892, -7.511], [1.774, 3.913, -7.467], [-5.717, 7.636, -7.407], [3.79, 3.798, -6.161], [-3.764, 7.699, -6.124], [-7.707, 7.701, -6.132], [-0.067, 3.877, -6.074], [-3.828, 3.85, -6.143], [0.0, 1.923, -4.76], [-7.693, 5.77, -4.76], [-7.693, 9.616, -4.76], [0.0, 5.77, -4.76], [-3.846, 5.77, -4.76], [-5.77, 9.616, -3.4], [-1.923, 5.77, -3.4], [-5.77, 5.77, -3.4], [1.923, 1.923, -3.4], [-1.923, 1.923, -3.4], [-9.616, 7.693, -2.04], [-1.923, 7.693, -2.04], [-5.77, 7.693, -2.04], [1.923, 3.846, -2.04], [-1.923, 3.846, -2.04], [-3.846, 7.693, -0.68], [0.0, 3.846, -0.68], [-3.846, 3.846, -0.68], [-7.693, 7.693, -0.68], [3.846, 3.846, -0.68], [-7.693, 5.77, 0.68], [0.0, 5.77, 0.68], [-3.846, 5.77, 0.68], [-7.693, 9.616, 0.68], [0.0, 1.923, 0.68], [-1.923, 5.77, 2.04], [1.923, 1.923, 2.04], [-1.923, 1.923, 2.04], [-5.77, 5.77, 2.04], [-5.77, 9.616, 2.04], [-1.923, 7.693, 3.4], [1.923, 3.846, 3.4], [-1.923, 3.846, 3.4], [-5.77, 7.693, 3.4], [-9.616, 7.693, 3.4], [0.0, 3.846, 4.76], [-7.693, 7.693, 4.76], [3.846, 3.846, 4.76], [-3.846, 3.846, 4.76], [-3.846, 7.693, 4.76], [0.039, 5.718, 6.116], [-7.756, 9.619, 6.103], [-0.043, 1.887, 6.137], [-3.836, 5.798, 6.206], [-7.68, 5.814, 6.075], [-5.785, 9.68, 7.357], [-9.679, 9.561, 7.488], [-1.828, 5.671, 7.514], [-1.932, 1.753, 7.578], [-5.841, 5.989, 7.565], [-2.321, 3.746, 8.779], [-9.468, 7.632, 8.798], [-5.267, 8.006, 8.844], [1.59, 3.616, 9.021], [-6.695, 4.498, 9.216], [-4.698, 3.154, 9.32], [-7.371, 6.938, 9.691], [-0.474, 4.366, 10.218], [-0.379, 1.479, 10.792], [-6.507, 8.856, 10.817], [-8.693, 9.984, 10.871], [-4.247, 5.838, 10.983], [-9.114, 7.718, 11.141], [-7.51, 5.256, 11.411], [-0.523, 6.29, 11.51], [-2.167, 7.626, 12.395], [-0.339, 3.832, 12.521], [-7.174, 7.299, 12.618], [-7.47, 10.987, 12.596], [-2.494, 2.945, 12.802], [-5.536, 9.347, 12.97], [-2.57, 5.45, 13.215], [1.729, 3.116, 13.167], [-4.414, 3.508, 14.21], [-9.031, 7.504, 14.191], [0.489, 1.568, 14.451], [1.634, 5.119, 14.51], [-5.98, 7.628, 14.568], [-4.135, 5.827, 14.9], [-7.024, 4.912, 14.896], [-8.018, 10.228, 15.356], [-1.391, 4.133, 15.446], [-9.877, 8.333, 16.8], [-4.911, 6.947, 16.96], [0.461, 5.936, 16.794], [-5.527, 9.65, 16.342], [-4.09, 4.575, 17.17], [1.063, 3.29, 16.665], [-0.842, 1.39, 16.871], [-7.37, 7.786, 16.856], [-2.173, 6.609, 16.81], [-8.681, 7.84, 19.261], [-3.265, 6.25, 19.128], [1.476, 4.628, 18.936], [-7.53, 10.512, 19.132], [-7.546, 5.307, 18.189], [-1.468, 3.816, 18.976], [1.056, 2.017, 18.917], [-6.05, 7.911, 19.165], [-0.697, 6.688, 19.058], [-9.694, 8.376, 21.614], [-4.335, 7.262, 21.481], [0.754, 5.91, 21.071], [-5.156, 9.705, 21.064], [-3.456, 4.589, 21.424], [1.48, 3.237, 21.25], [-0.558, 1.352, 20.887], [-7.06, 7.702, 21.541], [-1.756, 6.536, 21.574]]}, "structure_relaxed_in_r2scan": {"lattice_angstrom": [[3.846, 3.846, 0.0], [-11.539, 7.693, 0.0], [3.072, 0.012, 38.143]], "species": ["La", "La", "La", "Ir", "La", "Ir", "Ir", "Ir", "Ir", "Ir", "Si", "Si", "Si", "Si", "Si", "Ir", "Ir", "Ir", "Ir", "Ir", "Si", "Ir", "Ir", "Si", "Si", "Si", "Si", "La", "Si", "Si", "Si", "Si", "Si", "Si", "Si", "Si", "Si", "Si", "Si", "Si", "Si", "Si", "Si", "Si", "Si", "Si", "Si", "Si", "Si", "Si", "Si", "Si", "Si", "Si", "Si", "Si", "Si", "Si", "Si", "Si", "Si", "Si", "Si", "Si", "Si", "Si", "Si", "Si", "Si", "Si", "Si", "Si", "Si", "Si", "Si", "Si", "Si", "Si", "Si", "Si", "Si", "Si", "Si", "Si", "Si", "Si", "Si", "Si", "Si", "Si", "Si", "Si", "Si", "Si", "Si", "Si", "Si", "Si", "Si", "Si", "Si", "La", "Ir", "Si", "La", "Ir", "Ir", "Ir", "Si", "Ir", "Si", "Ir", "Si", "Si", "Ir", "Si", "Ir", "Ir", "Ir", "Ir", "Ir", "Si", "La", "La", "La", "Ir", "Ir", "Ir", "Ir", "Ir", "Ir", "Ir", "Ir", "Ir", "Ir", "Ir", "Ir", "La", "La", "La", "Ir", "Ir", "Ir", "Ir", "Ir", "Ir", "Ir", "Ir", "Ir", "Ir", "Ir", "Ir"], "cartesian_positions_angstrom": [[-5.79, 9.054, -17.333], [-4.302, 3.912, -15.234], [0.548, 2.545, -15.08], [-1.386, 5.046, -14.879], [-6.008, 8.453, -14.183], [-7.842, 10.998, -14.687], [-3.34, 6.85, -14.519], [1.334, 5.546, -14.424], [-6.823, 5.602, -14.316], [-9.03, 7.788, -14.409], [-1.719, 3.571, -13.108], [-4.804, 5.77, -12.966], [-8.752, 9.492, -12.863], [2.56, 4.288, -12.883], [-8.18, 6.599, -12.51], [-1.812, 5.961, -12.433], [-10.606, 6.961, -12.281], [0.362, 3.929, -12.022], [-3.768, 7.903, -11.947], [-3.725, 3.923, -11.957], [0.845, 1.762, -11.201], [-1.645, 2.055, -11.182], [-6.225, 6.697, -11.312], [-5.927, 8.952, -11.065], [-0.147, 5.79, -10.632], [-3.506, 5.862, -10.579], [-7.464, 5.315, -9.945], [-8.195, 10.75, -9.862], [-1.769, 5.788, -8.912], [-5.397, 5.846, -8.96], [-1.459, 1.999, -8.839], [0.95, 1.914, -8.671], [-5.552, 9.533, -8.736], [-5.701, 3.887, -7.59], [-9.656, 7.715, -7.513], [-1.928, 3.895, -7.503], [1.772, 3.909, -7.449], [-5.725, 7.624, -7.436], [3.783, 3.799, -6.14], [-3.78, 7.699, -6.137], [-7.704, 7.696, -6.136], [-0.083, 3.875, -6.07], [-3.848, 3.847, -6.14], [0.0, 1.923, -4.76], [-7.693, 5.77, -4.76], [-7.693, 9.616, -4.76], [0.0, 5.77, -4.76], [-3.846, 5.77, -4.76], [-5.77, 9.616, -3.4], [-1.923, 5.77, -3.4], [-5.77, 5.77, -3.4], [1.923, 1.923, -3.4], [-1.923, 1.923, -3.4], [-9.616, 7.693, -2.04], [-1.923, 7.693, -2.04], [-5.77, 7.693, -2.04], [1.923, 3.846, -2.04], [-1.923, 3.846, -2.04], [-3.846, 7.693, -0.68], [0.0, 3.846, -0.68], [-3.846, 3.846, -0.68], [-7.693, 7.693, -0.68], [3.846, 3.846, -0.68], [-7.693, 5.77, 0.68], [0.0, 5.77, 0.68], [-3.846, 5.77, 0.68], [-7.693, 9.616, 0.68], [0.0, 1.923, 0.68], [-1.923, 5.77, 2.04], [1.923, 1.923, 2.04], [-1.923, 1.923, 2.04], [-5.77, 5.77, 2.04], [-5.77, 9.616, 2.04], [-1.923, 7.693, 3.4], [1.923, 3.846, 3.4], [-1.923, 3.846, 3.4], [-5.77, 7.693, 3.4], [-9.616, 7.693, 3.4], [0.0, 3.846, 4.76], [-7.693, 7.693, 4.76], [3.846, 3.846, 4.76], [-3.846, 3.846, 4.76], [-3.846, 7.693, 4.76], [0.039, 5.722, 6.108], [-7.732, 9.613, 6.116], [-0.042, 1.893, 6.143], [-3.835, 5.799, 6.204], [-7.666, 5.82, 6.06], [-5.753, 9.677, 7.366], [-9.668, 9.579, 7.483], [-1.821, 5.702, 7.517], [-1.947, 1.764, 7.578], [-5.834, 6.029, 7.56], [-2.328, 3.771, 8.771], [-9.489, 7.637, 8.782], [-5.211, 8.007, 8.878], [1.562, 3.62, 9.021], [-6.658, 4.542, 9.22], [-4.668, 3.191, 9.341], [-7.364, 6.982, 9.672], [-0.491, 4.402, 10.254], [-0.458, 1.522, 10.829], [-6.548, 8.954, 10.778], [-8.796, 10.014, 10.969], [-4.177, 5.783, 11.061], [-9.11, 7.73, 11.126], [-7.505, 5.301, 11.392], [-0.505, 6.312, 11.533], [-2.182, 7.638, 12.406], [-0.341, 3.834, 12.564], [-7.148, 7.372, 12.571], [-7.508, 11.087, 12.607], [-2.498, 2.915, 12.931], [-5.585, 9.411, 12.923], [-2.566, 5.461, 13.287], [1.738, 3.21, 13.31], [-4.478, 3.522, 14.223], [-9.033, 7.605, 14.005], [0.483, 1.625, 14.504], [1.569, 5.152, 14.724], [-6.069, 7.772, 14.601], [-4.163, 5.794, 14.906], [-7.186, 5.057, 14.776], [-7.792, 10.206, 15.43], [-1.311, 4.071, 15.53], [-9.773, 8.354, 16.68], [-4.725, 7.065, 16.803], [0.541, 5.878, 17.121], [-5.397, 9.649, 17.075], [-3.874, 4.539, 17.077], [1.174, 3.24, 16.784], [-0.78, 1.365, 16.982], [-7.257, 7.775, 17.084], [-2.039, 6.544, 16.758], [-8.834, 7.398, 19.126], [-3.48, 6.238, 19.147], [1.503, 4.486, 19.043], [-7.74, 10.289, 19.152], [-6.582, 5.182, 17.938], [-1.498, 3.805, 19.18], [0.986, 1.83, 19.036], [-5.509, 7.935, 19.198], [-0.936, 6.859, 19.156], [-9.826, 8.388, 21.353], [-4.614, 7.073, 21.569], [0.535, 5.825, 21.058], [-5.424, 9.686, 21.287], [-3.898, 4.483, 21.4], [1.19, 3.228, 21.296], [-0.757, 1.307, 21.085], [-7.264, 7.874, 21.277], [-2.037, 6.387, 21.561]]}}, {"contact_face": "(10-11)", "contact_strains_percent": [1.6, 0.3], "area_angstrom2": 103.6, "formula": "Ir64La17Si140", "electron_barrier_eV": 0.6, "hole_barrier_eV": 0.52, "interface_energy_J_per_m2": -1.15, "rough_electron_barriers_at_the_semiconductors_upper_and_lower_faces_from_the_field_in_its_middle_eV": [0.65, 0.54], "k_mesh": [6, 2, 1], "largest_force_eV_per_angstrom": 0.102, "relaxation_settled": true, "thickest_mixed_layer_angstrom": 3.1, "contact_atoms": 81, "contact_atoms_over_3.6_angstrom_from_the_semiconductors": 38, "structure_from_the_learned_potential": {"lattice_angstrom": [[3.846, 3.846, 0.0], [-15.386, 11.539, 0.0], [7.547, -5.775, 40.683]], "species": ["La", "La", "La", "Ir", "Ir", "Ir", "Ir", "Ir", "Ir", "Ir", "Ir", "Ir", "Ir", "Ir", "Ir", "Ir", "Ir", "Ir", "Si", "La", "La", "Si", "La", "Si", "Si", "Ir", "Ir", "Si", "Si", "Si", "La", "Ir", "Ir", "Ir", "Si", "Ir", "Si", "Si", "Si", "Si", "Si", "Si", "Si", "Si", "Si", "Si", "Si", "Si", "Si", "Si", "Si", "Si", "Si", "Si", "Si", "Si", "Si", "Si", "Si", "Si", "Si", "Si", "Si", "Si", "Si", "Si", "Si", "Si", "Si", "Si", "Si", "Si", "Si", "Si", "Si", "Si", "Si", "Si", "Si", "Si", "Si", "Si", "Si", "Si", "Si", "Si", "Si", "Si", "Si", "Si", "Si", "Si", "Si", "Si", "Si", "Si", "Si", "Si", "Si", "Si", "Si", "Si", "Si", "Si", "Si", "Si", "Si", "Si", "Si", "Si", "Si", "Si", "Si", "Si", "Si", "Si", "Si", "Si", "Si", "Si", "Si", "Si", "Si", "Si", "Si", "Si", "Si", "Si", "Si", "Si", "Si", "Si", "Si", "Si", "Si", "Si", "Si", "Si", "Si", "Si", "Si", "Si", "Si", "Si", "Si", "Si", "Si", "Si", "Si", "Si", "Si", "Si", "Si", "Si", "Si", "Si", "Si", "Si", "Si", "Si", "Ir", "Si", "La", "Si", "Ir", "Si", "Si", "Ir", "Si", "Ir", "Si", "Ir", "Si", "La", "La", "La", "Ir", "Ir", "Si", "Ir", "Ir", "Ir", "Ir", "Ir", "Ir", "Ir", "Ir", "Ir", "Ir", "La", "Ir", "Ir", "La", "La", "Ir", "Ir", "Ir", "Ir", "Ir", "Ir", "Ir", "Ir", "Ir", "Ir", "Ir", "Ir", "La", "La", "La", "Ir", "Ir", "Ir", "Ir", "Ir", "Ir", "Ir", "Ir", "Ir", "Ir", "Ir", "Ir"], "cartesian_positions_angstrom": [[-9.446, 11.853, -17.741], [-0.624, 2.864, -17.511], [-7.05, 5.512, -17.486], [-14.797, 11.09, -17.47], [-13.033, 13.115, -17.316], [-1.983, 5.942, -17.409], [-8.358, 8.532, -17.467], [-4.139, 4.214, -17.23], [-6.581, 10.667, -17.198], [-4.337, 6.762, -16.294], [-10.708, 9.473, -16.492], [2.182, 3.892, -16.081], [0.145, 5.659, -15.719], [-12.813, 10.905, -15.716], [-6.412, 8.32, -15.708], [-8.456, 10.224, -15.35], [0.596, 1.406, -15.266], [-1.938, 7.533, -15.225], [-8.318, 12.624, -14.791], [-2.887, 4.615, -14.668], [-11.412, 13.537, -14.704], [-5.86, 6.068, -14.531], [-9.338, 7.259, -14.472], [-1.598, 1.707, -14.331], [0.511, 3.583, -14.311], [-4.21, 7.886, -13.846], [-10.718, 10.62, -13.804], [-6.476, 8.257, -13.314], [-8.401, 10.091, -13.018], [-1.856, 7.132, -12.935], [-13.761, 12.333, -12.556], [-7.299, 6.255, -12.472], [-8.632, 12.419, -12.458], [-1.864, 2.374, -12.086], [-1.6, 4.81, -12.009], [0.505, 3.831, -11.866], [2.84, 3.791, -11.844], [-10.77, 11.696, -11.674], [-3.784, 7.665, -11.556], [-3.856, 3.787, -11.517], [-8.429, 8.023, -11.483], [-6.926, 11.416, -11.263], [-11.595, 9.777, -10.428], [-11.553, 13.611, -10.367], [-0.065, 2.104, -10.33], [0.093, 5.623, -10.243], [-3.859, 5.744, -10.183], [-3.809, 9.605, -10.161], [-7.65, 9.626, -9.96], [-13.47, 13.404, -8.973], [-9.631, 13.556, -8.938], [-1.885, 5.751, -8.875], [-9.715, 9.668, -8.867], [-5.757, 5.767, -8.789], [-1.874, 1.943, -8.813], [-5.696, 9.555, -8.726], [1.94, 3.796, -7.558], [-9.663, 11.611, -7.533], [-1.897, 7.665, -7.484], [-13.48, 11.564, -7.5], [-9.63, 7.722, -7.486], [-1.916, 3.861, -7.472], [-5.734, 7.652, -7.394], [-7.724, 11.546, -6.145], [-3.803, 7.678, -6.093], [-7.704, 7.7, -6.11], [0.029, 3.843, -6.143], [-3.835, 3.846, -6.114], [-11.557, 11.558, -6.133], [-0.012, -0.008, -6.139], [-11.539, 9.616, -4.76], [-3.846, 9.616, -4.76], [-7.693, 9.616, -4.76], [0.0, 5.77, -4.76], [-3.846, 5.77, -4.76], [-11.539, 13.462, -4.76], [0.0, 1.923, -4.76], [-5.77, 9.616, -3.4], [-1.923, 5.77, -3.4], [-5.77, 5.77, -3.4], [1.923, 1.923, -3.4], [-1.923, 1.923, -3.4], [-9.616, 9.616, -3.4], [-9.616, 13.462, -3.4], [-9.616, 7.693, -2.04], [-1.923, 7.693, -2.04], [-5.77, 7.693, -2.04], [1.923, 3.846, -2.04], [-1.923, 3.846, -2.04], [-9.616, 11.539, -2.04], [-13.462, 11.539, -2.04], [-3.846, 7.693, -0.68], [0.0, 3.846, -0.68], [-3.846, 3.846, -0.68], [-11.539, 11.539, -0.68], [0.0, 0.0, -0.68], [-7.693, 7.693, -0.68], [-7.693, 11.539, -0.68], [-3.846, 9.616, 0.68], [0.0, 5.77, 0.68], [-3.846, 5.77, 0.68], [-11.539, 13.462, 0.68], [0.0, 1.923, 0.68], [-7.693, 9.616, 0.68], [-11.539, 9.616, 0.68], [-1.923, 5.77, 2.04], [1.923, 1.923, 2.04], [-1.923, 1.923, 2.04], [-9.616, 9.616, 2.04], [-9.616, 13.462, 2.04], [-5.77, 5.77, 2.04], [-5.77, 9.616, 2.04], [-1.923, 7.693, 3.4], [1.923, 3.846, 3.4], [-1.923, 3.846, 3.4], [-9.616, 11.539, 3.4], [-13.462, 11.539, 3.4], [-5.77, 7.693, 3.4], [-9.616, 7.693, 3.4], [0.0, 3.846, 4.76], [-11.539, 11.539, 4.76], [0.0, 0.0, 4.76], [-7.693, 7.693, 4.76], [-7.693, 11.539, 4.76], [-3.846, 3.846, 4.76], [-3.846, 7.693, 4.76], [0.039, 5.765, 6.086], [-11.556, 13.445, 6.174], [0.014, 1.899, 6.14], [-7.728, 9.641, 6.133], [-11.575, 9.636, 6.174], [-3.841, 5.771, 6.094], [-3.832, 9.611, 6.078], [-1.886, 5.752, 7.389], [-5.752, 9.658, 7.401], [-5.767, 5.737, 7.434], [-1.918, 1.892, 7.481], [-9.648, 9.72, 7.549], [-13.483, 13.345, 7.568], [-9.655, 13.472, 7.602], [-5.762, 7.71, 8.687], [-9.558, 7.729, 8.754], [-1.845, 7.63, 8.768], [-1.926, 3.875, 8.77], [1.887, 3.777, 8.812], [-9.669, 11.61, 9.059], [-13.533, 11.461, 9.122], [-3.836, 7.589, 9.971], [-7.627, 7.934, 10.102], [-0.041, 3.789, 10.159], [-3.79, 3.828, 10.177], [-7.487, 11.47, 10.294], [3.6, 3.762, 10.38], [-11.631, 11.489, 10.634], [-7.549, 5.762, 11.014], [0.771, 5.723, 11.285], [-3.758, 5.79, 11.482], [-0.6, 1.934, 11.58], [-10.225, 9.387, 11.82], [-5.68, 10.476, 11.859], [-7.827, 9.614, 11.863], [-12.624, 13.653, 11.995], [-9.375, 12.924, 12.131], [-5.912, 5.562, 12.623], [-0.245, 4.147, 12.697], [-1.822, 5.82, 12.823], [-8.007, 7.737, 13.336], [0.82, 1.66, 13.491], [3.369, 3.548, 13.901], [-3.95, 5.862, 13.988], [-8.252, 10.306, 14.128], [-1.938, 7.706, 14.182], [-10.577, 8.74, 14.265], [-5.157, 8.846, 14.24], [-2.872, 2.758, 14.242], [-11.882, 11.768, 14.418], [-6.537, 6.401, 14.719], [-8.924, 12.446, 14.982], [0.067, 3.407, 15.082], [-1.598, 5.276, 15.285], [-8.228, 8.234, 15.621], [-10.56, 14.526, 15.598], [-0.708, 1.206, 15.807], [-9.852, 10.21, 15.963], [-3.313, 7.129, 16.265], [0.659, 4.984, 16.835], [-7.906, 5.968, 17.114], [-5.857, 7.765, 16.929], [-10.469, 12.444, 17.25], [-4.7, 4.802, 17.153], [-12.196, 10.255, 17.07], [-1.544, 3.349, 17.177], [-7.123, 11.17, 17.274], [1.939, 2.211, 17.24], [-1.661, 5.873, 17.925], [-10.561, 14.902, 18.208], [-8.027, 8.409, 18.265], [-3.792, 7.654, 18.748], [-1.123, 1.148, 18.592], [-10.066, 10.122, 18.668], [-3.243, 2.776, 18.981], [-12.12, 11.78, 19.176], [-5.76, 9.244, 19.13], [-1.541, 7.464, 20.223], [0.996, 1.048, 20.35], [-7.987, 9.998, 20.409], [-6.711, 6.504, 20.236], [-0.26, 3.903, 20.092], [-9.276, 12.908, 20.265], [-3.222, 5.258, 19.985], [3.172, 2.693, 20.072], [-9.691, 7.798, 20.134], [-3.978, 7.431, 21.302], [-1.423, 1.06, 21.277], [-10.439, 10.04, 21.319], [-5.654, 9.508, 21.775], [-3.013, 3.06, 21.571], [-12.08, 12.08, 21.772], [-4.699, 5.069, 22.353], [1.67, 2.641, 22.3], [-7.334, 11.578, 22.355]]}, "structure_relaxed_in_r2scan": {"lattice_angstrom": [[3.846, 3.846, 0.0], [-15.386, 11.539, 0.0], [7.545, -5.931, 40.696]], "species": ["La", "La", "La", "Ir", "Ir", "Ir", "Ir", "Ir", "Ir", "Ir", "Ir", "Ir", "Ir", "Ir", "Ir", "Ir", "Ir", "Ir", "Si", "La", "La", "Si", "La", "Si", "Si", "Ir", "Ir", "Si", "Si", "Si", "La", "Ir", "Ir", "Ir", "Si", "Ir", "Si", "Si", "Si", "Si", "Si", "Si", "Si", "Si", "Si", "Si", "Si", "Si", "Si", "Si", "Si", "Si", "Si", "Si", "Si", "Si", "Si", "Si", "Si", "Si", "Si", "Si", "Si", "Si", "Si", "Si", "Si", "Si", "Si", "Si", "Si", "Si", "Si", "Si", "Si", "Si", "Si", "Si", "Si", "Si", "Si", "Si", "Si", "Si", "Si", "Si", "Si", "Si", "Si", "Si", "Si", "Si", "Si", "Si", "Si", "Si", "Si", "Si", "Si", "Si", "Si", "Si", "Si", "Si", "Si", "Si", "Si", "Si", "Si", "Si", "Si", "Si", "Si", "Si", "Si", "Si", "Si", "Si", "Si", "Si", "Si", "Si", "Si", "Si", "Si", "Si", "Si", "Si", "Si", "Si", "Si", "Si", "Si", "Si", "Si", "Si", "Si", "Si", "Si", "Si", "Si", "Si", "Si", "Si", "Si", "Si", "Si", "Si", "Si", "Si", "Si", "Si", "Si", "Si", "Si", "Si", "Si", "Si", "Si", "Si", "Ir", "Si", "La", "Si", "Ir", "Si", "Si", "Ir", "Si", "Ir", "Si", "Ir", "Si", "La", "La", "La", "Ir", "Ir", "Si", "Ir", "Ir", "Ir", "Ir", "Ir", "Ir", "Ir", "Ir", "Ir", "Ir", "La", "Ir", "Ir", "La", "La", "Ir", "Ir", "Ir", "Ir", "Ir", "Ir", "Ir", "Ir", "Ir", "Ir", "Ir", "Ir", "La", "La", "La", "Ir", "Ir", "Ir", "Ir", "Ir", "Ir", "Ir", "Ir", "Ir", "Ir", "Ir", "Ir"], "cartesian_positions_angstrom": [[-9.342, 11.915, -17.744], [-0.567, 2.894, -17.504], [-6.996, 5.507, -17.455], [-14.719, 11.127, -17.444], [-12.951, 13.119, -17.324], [-1.944, 5.943, -17.378], [-8.301, 8.594, -17.45], [-4.029, 4.22, -17.201], [-6.48, 10.713, -17.197], [-4.196, 6.749, -16.093], [-10.614, 9.505, -16.487], [2.317, 3.826, -15.985], [0.263, 5.664, -15.71], [-12.694, 10.925, -15.716], [-6.283, 8.352, -15.725], [-8.323, 10.294, -15.327], [0.675, 1.507, -15.235], [-1.778, 7.443, -15.224], [-8.163, 12.674, -14.715], [-2.758, 4.601, -14.583], [-11.28, 13.49, -14.657], [-5.892, 6.075, -14.515], [-9.155, 7.387, -14.458], [-1.522, 1.695, -14.286], [0.553, 3.671, -14.286], [-3.807, 8.278, -13.729], [-10.595, 10.655, -13.794], [-6.171, 8.502, -13.374], [-8.188, 10.123, -13.002], [-1.824, 7.185, -12.916], [-13.805, 12.38, -12.638], [-6.63, 6.538, -12.236], [-8.549, 12.458, -12.407], [-1.842, 2.322, -12.022], [-1.672, 4.832, -11.849], [0.444, 3.873, -11.831], [2.804, 3.742, -11.875], [-10.683, 11.73, -11.656], [-4.502, 7.605, -11.551], [-3.846, 3.702, -11.47], [-8.234, 8.031, -11.454], [-6.77, 11.397, -11.326], [-11.566, 9.823, -10.436], [-11.586, 13.62, -10.339], [-0.037, 2.173, -10.272], [0.123, 5.583, -10.157], [-3.833, 5.729, -10.235], [-3.878, 9.502, -10.212], [-7.613, 9.7, -9.957], [-13.474, 13.402, -8.916], [-9.623, 13.579, -8.95], [-1.879, 5.745, -8.854], [-9.697, 9.678, -8.881], [-5.782, 5.693, -8.836], [-1.839, 1.936, -8.775], [-5.68, 9.589, -8.703], [1.946, 3.802, -7.519], [-9.658, 11.62, -7.549], [-1.906, 7.651, -7.462], [-13.478, 11.555, -7.477], [-9.618, 7.745, -7.471], [-1.927, 3.855, -7.454], [-5.744, 7.622, -7.446], [-7.724, 11.55, -6.148], [-3.828, 7.67, -6.104], [-7.693, 7.701, -6.115], [0.022, 3.848, -6.133], [-3.843, 3.843, -6.101], [-11.544, 11.559, -6.132], [-0.006, -0.01, -6.119], [-11.539, 9.616, -4.76], [-3.846, 9.616, -4.76], [-7.693, 9.616, -4.76], [0.0, 5.77, -4.76], [-3.846, 5.77, -4.76], [-11.539, 13.462, -4.76], [0.0, 1.923, -4.76], [-5.77, 9.616, -3.4], [-1.923, 5.77, -3.4], [-5.77, 5.77, -3.4], [1.923, 1.923, -3.4], [-1.923, 1.923, -3.4], [-9.616, 9.616, -3.4], [-9.616, 13.462, -3.4], [-9.616, 7.693, -2.04], [-1.923, 7.693, -2.04], [-5.77, 7.693, -2.04], [1.923, 3.846, -2.04], [-1.923, 3.846, -2.04], [-9.616, 11.539, -2.04], [-13.462, 11.539, -2.04], [-3.846, 7.693, -0.68], [0.0, 3.846, -0.68], [-3.846, 3.846, -0.68], [-11.539, 11.539, -0.68], [0.0, 0.0, -0.68], [-7.693, 7.693, -0.68], [-7.693, 11.539, -0.68], [-3.846, 9.616, 0.68], [0.0, 5.77, 0.68], [-3.846, 5.77, 0.68], [-11.539, 13.462, 0.68], [0.0, 1.923, 0.68], [-7.693, 9.616, 0.68], [-11.539, 9.616, 0.68], [-1.923, 5.77, 2.04], [1.923, 1.923, 2.04], [-1.923, 1.923, 2.04], [-9.616, 9.616, 2.04], [-9.616, 13.462, 2.04], [-5.77, 5.77, 2.04], [-5.77, 9.616, 2.04], [-1.923, 7.693, 3.4], [1.923, 3.846, 3.4], [-1.923, 3.846, 3.4], [-9.616, 11.539, 3.4], [-13.462, 11.539, 3.4], [-5.77, 7.693, 3.4], [-9.616, 7.693, 3.4], [0.0, 3.846, 4.76], [-11.539, 11.539, 4.76], [0.0, 0.0, 4.76], [-7.693, 7.693, 4.76], [-7.693, 11.539, 4.76], [-3.846, 3.846, 4.76], [-3.846, 7.693, 4.76], [0.035, 5.77, 6.089], [-11.55, 13.448, 6.172], [0.008, 1.903, 6.126], [-7.728, 9.637, 6.134], [-11.57, 9.634, 6.179], [-3.846, 5.773, 6.088], [-3.822, 9.61, 6.074], [-1.901, 5.789, 7.388], [-5.742, 9.646, 7.386], [-5.761, 5.743, 7.438], [-1.915, 1.913, 7.475], [-9.647, 9.692, 7.564], [-13.485, 13.362, 7.539], [-9.646, 13.474, 7.61], [-5.754, 7.71, 8.688], [-9.542, 7.689, 8.767], [-1.872, 7.655, 8.791], [-1.943, 3.91, 8.748], [1.886, 3.788, 8.782], [-9.67, 11.603, 9.063], [-13.53, 11.498, 9.093], [-3.858, 7.634, 10.022], [-7.594, 7.903, 10.096], [-0.048, 3.868, 10.11], [-3.8, 3.848, 10.17], [-7.497, 11.368, 10.264], [3.617, 3.801, 10.338], [-11.654, 11.54, 10.637], [-7.584, 5.796, 11.116], [0.822, 5.761, 11.242], [-3.722, 5.801, 11.477], [-0.547, 1.999, 11.502], [-10.179, 9.224, 11.742], [-5.744, 10.635, 12.056], [-7.807, 9.546, 11.868], [-12.494, 13.657, 11.942], [-9.302, 12.831, 12.187], [-5.851, 5.527, 12.65], [-0.201, 4.2, 12.666], [-1.775, 5.835, 12.77], [-7.881, 7.691, 13.435], [0.942, 1.773, 13.313], [3.96, 3.508, 13.774], [-3.853, 5.83, 13.996], [-8.263, 10.179, 14.136], [-1.866, 7.663, 14.204], [-10.569, 8.692, 14.154], [-5.026, 8.791, 14.271], [-2.758, 2.746, 14.228], [-11.96, 11.783, 14.491], [-6.423, 6.366, 14.789], [-8.85, 12.328, 14.997], [0.229, 3.357, 15.011], [-1.465, 5.23, 15.292], [-8.086, 8.207, 15.709], [-10.582, 14.271, 15.753], [-0.512, 1.122, 15.732], [-9.882, 10.09, 15.917], [-3.235, 7.037, 16.283], [0.827, 4.895, 16.807], [-7.774, 5.85, 17.164], [-5.745, 7.684, 17.008], [-10.434, 12.195, 17.348], [-4.617, 4.717, 17.175], [-12.191, 10.105, 17.141], [-1.355, 3.235, 17.156], [-7.066, 10.994, 17.282], [1.925, 2.084, 17.37], [-1.521, 5.795, 17.943], [-10.485, 14.713, 18.319], [-7.902, 8.245, 18.337], [-3.656, 7.523, 18.758], [-0.977, 0.998, 18.604], [-9.95, 9.873, 18.637], [-3.103, 2.654, 18.946], [-12.004, 11.467, 19.35], [-5.655, 9.102, 19.218], [-1.411, 7.272, 20.232], [1.097, 0.857, 20.397], [-7.931, 9.789, 20.452], [-6.586, 6.368, 20.308], [-0.184, 3.833, 20.118], [-9.247, 12.676, 20.328], [-3.158, 5.129, 20.01], [3.182, 2.507, 20.15], [-9.661, 7.674, 20.206], [-3.875, 7.321, 21.327], [-1.341, 0.936, 21.274], [-10.494, 9.976, 21.256], [-5.594, 9.394, 21.866], [-2.894, 2.963, 21.576], [-12.097, 12.018, 21.967], [-4.58, 4.959, 22.35], [1.699, 2.583, 22.299], [-7.254, 11.454, 22.381]]}}], "notes_on_the_results": {"notes": ["in all of its cells the two crystals have mixed, so the interface isn't abrupt: the barrier there is that of the mixed layer found, and not of the contact's own crystal and face, and the interface energy includes the heat of that reaction, as far as this thin cell and short search let it go", "the search could add or remove atoms at the chemical potentials given, as if from a reservoir, and the interface energy includes what that gained; had the two crystals been their only source, with pure elements left over, the same cells would give −1.13 J/m², or less if those elements reacted in turn"]}, "run_times": ["structure search with the learned potential PET-MAD, 4 runs (152 to 221 atoms): 832 to 1,093 s each on 16 vCPUs (AMD EPYC, Intel Xeon).", "r²SCAN relaxation in our DFT code, 3 runs (152 to 221 atoms): 714 to 1,676 s each on 16 vCPUs (AMD EPYC, Intel Xeon).", "r²SCAN single point in our DFT code (179 atoms): 2,072 s on 16 vCPUs (AMD EPYC).", "r²SCAN single point in our DFT code (152 atoms): 186 s on 16 vCPUs (AMD EPYC).", "r²SCAN single point in our DFT code (221 atoms): 153 s on 60 vCPUs (AMD EPYC)."]}